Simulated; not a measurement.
{"formula": "GeS2", "space_group": "Fdd2", "property": "point defect", "of": {"defect": "Ge on S's site", "site": ["S", "16b", 0.0497, 0.4258, 0.3032]}, "method": {"name": "r²SCAN+rVV10 supercell at one k-point, searched from several starting structures in PBEsol, corrected for its size, and set against HSE06's band edges", "program": "VASP 6.6.1, with our DFT code for the band edges and the permittivity, and pydefect 0.10.1 for the correction"}, "notes": ["Charges from +4 to −2 were calculated, in a supercell of 54 atoms whose images lie 11.8 Å apart. There, at one mean-value k-point, away from Γ, VASP relaxed 25 defect structures with PBEsol, and then, with r²SCAN+rVV10, the best at each charge that the defect held. A relaxation stops, often at its first step in the second functional, once it is predicted to gain under 4 meV more in the first or 8 meV in the second, and that gain is counted. One that runs out of steps may have up to 50 meV left. The size correction (after Kumagai and Oba) uses a static permittivity of 5.3 to 8.5 by axis. Of two sites it is on the one that is lowest at a charge of −2, by 0.26 eV in PBEsol. Its other charges were started only there, and on another site its levels may differ.", "The remaining notes are on the crystal's structure and ground state.", "The gap in r²SCAN+rVV10 is typically 20 to 30% too narrow, by our tests."], "caution": "Some of these results are doubtful; see the notes after them.", "values": {"stable_charges": null, "transition_levels": null, "formation_energy_with_fermi_level_at_valence_band_top_eV": null, "formation_energy_with_fermi_level_in_mid_gap_eV": null}, "structure": {"cell": {"a": 11.762, "b": 22.524, "c": 6.885}, "sites": [["Ge", "8a", 0, 0, 0], ["Ge", "16b", 0.1243, 0.1124, 0.2664], ["S", "16b", 0.0497, 0.4258, 0.3032], ["S", "16b", 0.0595, 0.3716, 0.8175], ["S", "16b", 0.0908, 0.2712, 0.4115]], "relaxed_in": "r²SCAN+rVV10", "starting_structure": "a calculated one from the Materials Project"}, "ground_state": {"method": "r²SCAN+rVV10", "program": "our DFT code", "energy_above_hull_meV_per_atom": 6, "magnetic_order": "none"}, "notes_on_the_results": {"notes": ["The band edges are HSE06's, by our DFT code, 3.5 eV apart. Aligned by the mean electrostatic potential, HSE06's valence-band top lies 0.46 eV below r²SCAN+rVV10's, and its conduction-band bottom 0.31 eV above r²SCAN+rVV10's, whose gap is 2.75 eV with the supercell's settings. Unless it is said below, a deep level stays put while those edges move, so its depth changes by that edge's shift.", "The defect's levels aren't settled, since at a charge of +3 and +1 the whole cell rearranged. Started from the same rearrangement, the perfect supercell gains nothing that matters in PBEsol, so the rearrangement is the defect's own, and reaches too far for this cell.", "The study goes on without counting those runs of the defect, so none of the numbers below is settled. That leaves no calculated state at a charge of +1, though one there may be stable. It may lie far lower, so any formation energy below may be far too high, and any charge beyond those that were calculated is a guess. As the Fermi level rises through the gap, the defect's charge goes from +4 to +2, then 0, then −2. (+4/+2) lies 0.41 eV above the valence-band top and 3.11 eV below the conduction-band bottom. It takes more than one electron at once (negative U), and there the charge +3 lies 0.39 eV higher. (+2/0) isn't settled: at a charge of +1, a state that holds its electron may be missing. Whatever that state's energy, the charges +2 and 0 cross 1.09 eV above the valence-band top and 2.43 eV below the conduction-band bottom. The charge of 0 may not be stable at all, since the state at a charge of +1 may lie lower. (0/−2) lies 2.26 eV above the valence-band top and 1.26 eV below the conduction-band bottom. It takes more than one electron at once, but there the charge −1 lies 0.01 eV higher with its hole self-trapped (and its self-interaction taken out), so near that a negative U isn't shown.", "At a charge of −2, it has 1 S at 2.36 Å and 2 Ge at 2.49 to 2.53 Å, where S had 2 Ge at 2.23 Å, and lies 0.6 Å off the site, and one S atom has moved 1.1 Å towards the defect's site. At a charge of 0, it has 2 Ge at 2.48 to 2.53 Å and 1 S at 2.66 Å, where S had 2 Ge at 2.23 Å, and lies 0.6 Å off the site, and one S atom has moved 0.9 Å towards the defect's site. At a charge of +2, it has 3 S at 2.51 to 2.83 Å and 1 Ge at 2.80 Å, where S had 2 Ge at 2.23 Å (of which 1 Ge is now 4.87 Å away), and lies 2.0 Å off the site, and one Ge atom has moved 1.1 Å away from the defect's site. At a charge of +4, it has 3 S at 2.47 to 2.59 Å, where S had 2 Ge at 2.23 Å (of which 2 Ge are now 4.59 to 5.66 Å away), and lies 3.0 Å off the site, and one S atom has moved 1.0 Å towards the defect's site.", "Formation energy, not settled: 1.48 eV with the Fermi level in mid-gap (−1.54 eV at the valence-band top and −1.05 eV at the conduction-band bottom), under the conditions of growth that favour the defect most, with chemical potentials, counted from the elements at 0 K, of 0.00 eV for Ge and −0.59 eV for S, in equilibrium with elemental Ge. Under the conditions that favour it least, it costs 1.77 eV more. Where the energy is below zero, the defect would form until it had moved the Fermi level.", "At a charge of −1 the defect can capture an electron from the conduction-band bottom, which frees 1.27 eV. Its luminescence isn't settled, since its levels aren't, so these numbers are only for information. The atoms then move, by 3.4 amu^½ Å in mass-weighted distance, and give 0.76 eV to phonons, so the emission peaks at 0.52 eV. Of that relaxation, 0.33 eV is the correction for the cell's size, mostly for the ions' polarisation beyond it. The motion and its forces are only those within the cell. By the forces that set off that motion, the phonons' mean energy is 35 meV, and so the Huang–Rhys factor is 22. That makes the band 0.38 eV wide at half its height in the cold, and 0.50 eV at 300 K. The two states' parabolas cross 0.09 eV up, which is the classical barrier to capture without light. Any error in HSE06's gap passes into these energies. This capture is at the level (−1/−2), 2.25 eV above the valence-band top and 1.27 eV below the conduction-band bottom. That isn't among the levels above, since the state at a charge of −1 misses being stable by 0.01 eV where it comes nearest. In that state the hole traps itself. 40% of its orbital is on one Ge, with 39% in all on three S nearby. The Ge's 3 bonds to S, of 2.39 to 2.44 Å, shorten by 0.13 Å. The Ge moves 0.31 Å relative to those neighbours.", "At a charge of +4, +3, +2, +1 and 0 at least one starting structure didn't settle, or rearranged the whole cell, and is left out. It didn't settle on every site, so a lower one may have been missed.", "These further numbers aren't settled. States at a charge of +3 and +1 aren't counted, since the whole cell rearranged. If they are counted, then by r²SCAN+rVV10's own states, at +4, +3, +2, +1, 0, −1 and −2, without the trapped one, (+4/+3) lies 0.32 eV above the valence-band top, (+3/+2) lies 0.51 eV above the valence-band top, the metastable (+2/+1) lies 1.26 eV above the valence-band top and the uncounted state at a charge of +1 misses being stable by 0.16 eV.", "No charge more positive than +4 was calculated, though it may reach one, so a level may be missing, and the formation energy too high. At a charge of +2 and +4 it has moved so far that it is really an interstitial beside a vacancy. Only the nearest neighbours are listed, so longer bonds may be left out.", "The remaining notes are on the crystal's structure and ground state.", "The crystal's relaxation began in space group Pc with 36 atoms in the primitive cell, and ended within 0.03 Å of the higher symmetry of space group Fdd2.", "The crystal lies 6 meV per atom above another structure of this formula, a measured one (COD 1528803) in space group I-42d."], "on_the_method": {"known_error": "This sort of defect wasn't checked systematically, but donors' levels deeper than 0.1 eV were 0.4 eV from measured ones on average, and anion vacancies' 0.6 eV; formation energies were 0.5 eV off for Schottky and Frenkel pairs, nearly all in halides, and a like calculation of neutral oxygen vacancies was 0.8 eV off."}}, "run_times": {"this_property": ["Our DFT code, r²SCAN single point, 2 runs (18 atoms): 14 s (20 k-points) and 30 s (96 k-points) on 4 vCPUs (AMD EPYC).", "Our DFT code, r²SCAN single point with band energies, 2 runs (18 atoms, 20 k-points): 13 s (bands at 37 k-points) and 17 s (bands at 55 k-points) on 16 vCPUs (AMD EPYC).", "Our DFT code, r²SCAN single point with band energies (18 atoms, 20 k-points, bands at 20 k-points): 24 s on 4 vCPUs (AMD EPYC).", "Our DFT code, HSE06 single point with band energies (18 atoms, 20 k-points, bands at 6 k-points): 32 min on 16 vCPUs (AMD EPYC).", "Our DFT code, r²SCAN single point with band energies (18 atoms, 63 k-points, bands at 4 k-points): 20 s on 4 vCPUs (AMD EPYC).", "Our DFT code, r²SCAN DFPT Γ-point phonons, permittivity and Born charges with their ground state (18 atoms, 32 k-points, further k-points of its own for the field's response): 71 s on 16 vCPUs (AMD EPYC).", "pydefect, finite-size charge corrections, 33 runs: 2 to 5 s each on 4 vCPUs, summing to 84 s.", "Its runs, timed or not, include those on the perfect crystal, and any on an element, but not those behind its hull of competing phases."]}}